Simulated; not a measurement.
{"formula": "Ga4SbAs3", "space_group": "P-43m", "property": "barrier to an atom's migration", "of": {"atom": "As", "mechanism": "interstitial", "path": "the easiest"}, "method": {"name": "HSE06 in a supercell, on paths from nudged elastic bands in the learned potential PET-MAD", "program": "The DFT code, with UPET 0.3.1 and ASE 3.30 for the paths", "known_error": "In our tests on 21 barriers of charged defects in insulators, nearly all of them vacancies, HSE06 missed the measured one by 0.16 eV on average and was too low in 17, where r²SCAN missed by 0.13 eV; none of those defects was neutral."}, "notes": ["The barrier is the least energy, above the lowest form of one isolated interstitial, at which the hops that were found join into an endless path. The energy to make the interstitial, its binding to other defects, and zero-point motion are left out.", "The supercell has 64 atoms and repeats every 11.5 Å, with the crystal's lattice held. The supercell is neutral, but its interstitial may pass charge to the crystal's bands, and a real one may be charged. The lattice is r²SCAN+rVV10's, and HSE06's own could give another barrier. Nothing is added to HSE06 for the dispersion forces that the ground state's method has.", "The potential's own values, the hops' lengths and the size corrections come from structures that the learned potential PET-MAD relaxed and DFT didn't. The potential was trained on r²SCAN.", "Each energy has its own size correction, for the strain between the defect and its periodic copies, which the potential finds in a cell of 256 atoms.", "HSE06 samples the supercell's whole zone with a mesh of 4 k-points.", "For such a defect a potential can be much farther from DFT than for a simple ion in a salt.", "Fixed settings of the search for hops, unless a run says otherwise: BFGS relaxes the defect's forms to 0.015 eV/Å or for 150 steps, whichever comes first. A band starts with 5 to 9 images between its ends, and has springs of 1 eV/Å² and the improved tangent. FIRE moves it to 0.3 eV/Å or for 25 steps, and then, with its top image climbing and looser limits for the others, to 0.04 eV/Å or for 80 steps. A band that passes a resting place is split there. A top image that hasn't settled is then moved on its own, by BFGS. A hop is given up if its ends relax to other places, if over 0.12 eV/Å is left on its top image, or if an atom jumps over 2.2 Å between images. In a larger cell BFGS relaxes each form and saddle to 0.01 eV/Å or for 110 steps, with a saddle kept from moving along its band. Any band still running 120 minutes into the search is stopped, and so is any relaxation at 180 minutes.", "Fixed settings of DFT's correction of a hop: it takes up to 10 quasi-Newton steps, which start from the potential's force constants and move no atom over 0.2 Å. They end once the next is predicted to change the energy by under 0.02 eV, or 0.06 after the last that is allowed, and that change is added. A saddle whose first forces reach 0.15 eV/Å (rms) is also tested by a step off it, if any step is left. HSE06 takes its own such steps after the semilocal functional's, from that one's geometry and force constants wherever it has settled the cell.", "The values leave out spin–orbit coupling.", "The remaining notes are on the crystal's structure and ground state.", "The ground state's two gaps alone don't show whether spin–orbit coupling has inverted the bands.", "With spin–orbit coupling a gap in r²SCAN+rVV10 is usually too narrow, unless the bands are inverted, so it needn't be nearer the real one than the gap without."], "caution": "Some of these results are doubtful; see the notes after them.", "values": {"barrier_eV": 0.68, "hops_calculated_in_DFT": [{"between": "form A and form C", "atoms_move_by_Å": [1.26, 1.26], "saddle_above_the_lowest_form_eV": 0.68}], "energy_above_the_lowest_form_eV": {"form A": 0.0, "form C": 0.65}, "neighbours_of_the_atom_that_moves_farthest": {"at_the_limiting_saddle": "3 Ga at 2.43 to 2.51 Å and 1 As at 2.48 Å", "nearest_other_atom_there": "Ga at 3.30 Å", "nearest_Ga_there_had_they_not_moved": "2.32 to 2.45 Å"}, "size_correction_in_the_barrier_eV": 0.03, "by_the_learned_potential_alone": {"barrier_eV": 0.74, "energies_along_the_limiting_hop_without_size_correction_eV": [0.01, 0.07, 0.16, 0.32, 0.56, 0.7, 0.64], "limiting_hop_bows_by_Å": 0.0}}, "structure": {"cell": {"a": 5.764}, "sites": [["Ga", "4e", 0.2584, 0.2584, 0.2584], ["Sb", "1a", 0, 0, 0], ["As", "3c", 0, 0.5, 0.5]], "relaxed_in": "r²SCAN+rVV10", "starting_structure": "an ordered model of a disordered alloy, made by putting other elements into a structure from the Materials Project or the Crystallography Open Database and relaxing it with the learned potential PET-OMat"}, "ground_state": {"method": "r²SCAN+rVV10", "program": "dft", "energy_above_hull_meV_per_atom": 29, "magnetic_order": "none"}, "notes_on_the_results": {"notes": ["As the potential relaxes it, without DFT, the interstitial can rest in several forms. Form A is a pair of As atoms 2.32 Å apart, in place of one on a site of As. Form B, which is 0.34 eV higher, is at (0.04, 0.18, 0.43), with 1 Ga at 2.30 Å and 1 As at 2.35 Å. Form C, which is 0.64 eV higher, is at (0.36, 0.36, 0.48), with 1 Ga at 2.29 Å and 2 As at 2.44 Å.", "The path that was followed crosses the crystal along ⟨110⟩. With other hops, which only the potential followed here and puts no higher than the limiting one, a path crosses the crystal in all three directions.", "For comparison, r²SCAN+rVV10 by the DFT code puts the limiting saddle 0.62 eV above the same form of the interstitial, with the same correction for the cell's size, where HSE06 has 0.68.", "At the saddle the supercell has a filled level that doesn't lie clearly below the crystal's conduction band, so the interstitial itself may be charged. A band's carriers are described poorly by so few k-points, which can shift the barrier.", "The supercell's net moment is 1.0 μB with the interstitial at rest, and 0.4 at the saddle. Each was started from one pattern of spins, and other states of the spins or orbitals, which weren't searched, could shift the barrier.", "On the interstitial as r²SCAN+rVV10 had relaxed it, HSE06 found forces of 0.04 eV/Å (rms), so small that the gain from relaxing was only estimated. On the saddle as r²SCAN+rVV10 had relaxed it, HSE06 found forces of 0.06 eV/Å (rms), and took 2 steps, which moved atoms by up to 0.27 Å.", "HSE06's barrier was sought only for the easiest path. In the semilocal functional, the easiest path takes 0.62 eV, and joining hops into one network in all three directions takes 0.62 eV, by a calculation that rests partly on structures which only the potential relaxed.", "In the supercell the potential has 0.70 eV for the saddle that limits its own easiest path, and on the same structures, with no atom moved, a second potential, PET-OMat, has 0.61 eV.", "The search follows a limited number of forms and hops, and can miss a lower path. Of 26 candidate hops, 10 were followed to a saddle, and 5 of those proved to be several hops in a row.", "The remaining notes are on the crystal's structure and ground state.", "In r²SCAN+rVV10, a gap as narrow as this crystal's is often half the real one, or less."]}, "run_times": {"this_property": ["HSE06 single point (8 atoms, 54 k-points): 13 s on 16 vCPUs (AMD EPYC).", "The learned potential PET-MAD, relaxations and nudged elastic bands for an interstitial's hops (65 atoms, at least 10 paths, minima and saddles relaxed again with 257 atoms): 14 min on 16 vCPUs (Intel Xeon).", "The learned potential PET-MAD, finite-difference Hessian to precondition DFT's steps, 3 runs (65 atoms): 46 to 56 s each on 4 vCPUs (AMD EPYC), summing to 2.6 min.", "r²SCAN+rVV10 single point, 6 runs (65 atoms, 4 k-points, spin-polarised): 29 to 44 s each on 16 vCPUs (AMD EPYC), summing to 3.7 min.", "HSE06 single point, 5 runs (65 atoms, 4 k-points, spin-polarised): 43 min to 3.6 h each on 32 vCPUs, summing to 7.0 h.", "Together these used 229 vCPU-hours."]}}